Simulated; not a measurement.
{"reaction": "IrCp(CO)(CNMe) → IrCp(CO) + CNMe", "what": "Loss of CNMe from carbonyl(cyclopentadienyl)(methyl isocyanide)iridium as a neutral molecule, in the gas", "ligands": {"Cp": "cyclopentadienyl", "CO": "carbonyl", "CNMe": "methyl isocyanide"}, "about": "Each species is calculated as one uncharged molecule in vacuum, in its lowest form found, whatever its form in a real solid, liquid or vapour. Molecules are chosen to fill series, and some have never been made.", "series": ["Loss of CNMe from MCp(CO)(CNMe) as a neutral molecule, in the gas", "Loss of L from IrCp(CO)L as a neutral molecule, in the gas"], "method": {"program": "The DFT code, in Gaussian basis sets, with all electrons and scalar relativity (X2C).", "structures": "Shapes, conformers and spins were searched with the learned potential OrbMol-v2. The lowest few of each spin were then relaxed in PBE0-D3(BJ), which also gave the harmonic vibrations. That used x2c-TZVPPall on C and H, and the energies' basis on other atoms.", "energies": "Single points on those structures, each with a search for lower electronic states, in x2c-TZVPPall (quadruple zeta from K on) with added diffuse functions, and with no counterpoise correction. Open shells are unrestricted, and so is a singlet where that lowers it. Each species has the spin that is lowest in ωB97M-V, which is the main method. ωB97M(2) is a double hybrid. Its second-order term can fail badly for a partly filled d shell, above all in the first row.", "CCSD(T)": "On restricted Hartree–Fock orbitals, in x2c-TZVPPall, plus MP2's change on going to x2c-QZVPPall with added diffuse functions. Hf to Hg instead have cc-pwCVTZ-PP and cc-pwCVQZ-PP, with core potentials. The valence is correlated, with any shells just under it, and the rest is frozen. It isn't extrapolated to a complete basis.", "thermal_terms": "An ideal gas at 1 bar, of rigid rotors with PBE0-D3(BJ)'s unscaled harmonic vibrations. The entropy of modes under about 100 cm⁻¹ is damped by Grimme's formula. Only one conformer counts, so entropies and free energies of floppy molecules are rough. All the methods share these terms, and the spin–orbit shift.", "charges_and_bond_orders": "Intrinsic charges and spin populations come from the DFT code's own form of intrinsic atomic orbitals, and bond orders are Wiberg–Mayer indices in similar orbitals.", "spin_orbit_coupling": "Its shift is that of self-consistent two-component PBE0, in a triple-zeta basis with spin–orbit core potentials on heavy atoms. A light degenerate radical has its first-order lowering instead, and a free F, Cl or Br atom has its hydride's shift plus that lowering (an atom's from the DFT code's built-in PBE atom)."}, "check_against_measurements": "This reaction counts as unchecked, as the check had too few cases like it. On 25 measured binding enthalpies of neutral ligands (mostly CO on transition metals, and amines and ethers on group 13), ωB97M-V is off by a mean of 13 kJ/mol (12%), and misses the marks that were set beforehand.", "check_of_the_search": "Of 139 random reactions that were searched again, with 2.5 times the effort and other random starts, 0 of 263 species and 2 of 32 saddles came out over 4 kJ/mol lower. The largest fall in a barrier was 41 kJ/mol (13%). The reaction enthalpies moved by a mean of 0.1 kJ/mol (0.04%). That leaves out 1 whose repeat hadn't ended.", "doubts": ["Some of these results are doubtful; see the notes after them."], "products_less_reactants": {"enthalpy_at_298_K_kJ_per_mol": {"ωB97M-V": 270.7, "PBE0-D3(BJ)": 296.1, "r²SCAN-D4": 295.5, "ωB97M(2)": 300.9, "CCSD(T)": 289.9}, "agreement": "The 5 values agree on its sign. They span 30 kJ/mol, or 11% of ωB97M-V's.", "its_parts_kJ_per_mol": {"ωB97M-V electronic energy": 287.9, "spin–orbit shift": -8.7, "PBE0-D3(BJ) zero-point energy": -9.5, "heating to 298 K": 1.1}, "PBE0-D3(BJ)_entropy_at_298_K_J_per_mol_K": 161, "ωB97M-V_Gibbs_energy_at_1_bar_kJ_per_mol": {"298 K": 223, "500 K": 188, "700 K": 153}, "D3(BJ)_dispersion's_part_of_PBE0's_value_kJ_per_mol": 11.0}, "the_broken_bond_in_PBE0-D3(BJ)": {"ligand": "CNMe", "distances_Å": {"Ir–C": 1.863}, "bond_order": 1.06, "relaxed_force_constant_N_per_m": 383, "ligand's_intrinsic_charge_e": -0.05, "ligand's_Bader_charge_e": -0.09, "electronic_energy_to_part_the_unrelaxed_fragments_kJ_per_mol": 339, "their_relaxation_afterwards_kJ_per_mol": {"the rest": -4, "the ligand": -22}}, "ceilings_on_the_rate": {"method": "A rough ceiling, as no path was searched: the equilibrium constant, times the rate at which the two products would rejoin if every collision of hard spheres 5 Å across did so, and at most kT/h. A barrier to rejoining, a change of spin or the need to line up makes the real rate lower, perhaps by powers of ten. It's the forward rate alone, in the high-pressure limit, so a small molecule at a reactor's pressure can be far slower, and a surface far faster. The rates aren't checked against measurements, and an error of 10 kJ/mol changes one 8-fold at 300 °C. The methods share their entropies, whose error can be tenfold too, and isn't in the spread.", "200 °C": {"log10_of_the_rate_per_s": {"ωB97M-V": -11.4, "PBE0-D3(BJ)": -14.2, "r²SCAN-D4": -14.2, "ωB97M(2)": -14.7, "CCSD(T)": -13.5}, "spread_across_methods_in_powers_of_ten": 3.3, "in_ωB97M-V": {"set_by": "the products' parting", "ΔH_kJ_per_mol": 269, "log10_of_the_prefactor_of_exp(−ΔH/RT)_per_s": 18.3}}, "300 °C": {"log10_of_the_rate_per_s": {"ωB97M-V": -6.2, "PBE0-D3(BJ)": -8.5, "r²SCAN-D4": -8.4, "ωB97M(2)": -8.9, "CCSD(T)": -7.9}, "spread_across_methods_in_powers_of_ten": 2.8, "in_ωB97M-V": {"set_by": "the products' parting", "ΔH_kJ_per_mol": 268, "log10_of_the_prefactor_of_exp(−ΔH/RT)_per_s": 18.2}}, "400 °C": {"log10_of_the_rate_per_s": {"ωB97M-V": -2.5, "PBE0-D3(BJ)": -4.5, "r²SCAN-D4": -4.4, "ωB97M(2)": -4.8, "CCSD(T)": -4.0}, "spread_across_methods_in_powers_of_ten": 2.3, "in_ωB97M-V": {"set_by": "the products' parting", "ΔH_kJ_per_mol": 267, "log10_of_the_prefactor_of_exp(−ΔH/RT)_per_s": 18.2}}}, "species": [{"species": "IrCp(CO)(CNMe)", "name": "carbonyl(cyclopentadienyl)(methyl isocyanide)iridium", "formula": "C8H8IrNO", "spin": "singlet", "spins_tried": ["singlet", "triplet"], "starts_relaxed": {"by the learned potential": 38, "by DFT, until clearly higher": 2}, "in_PBE0-D3(BJ)": {"bonds_to_the_centre": [{"ligand": "Cp", "count": 1, "binds": "by 5 of its 5 possible donor atoms", "distances_Å": {"Ir–C": [2.242, 2.26, 2.274, 2.283, 2.288]}, "sum_of_those_bonds'_orders": 1.05, "ligand's_intrinsic_charge_e": -0.41}, {"ligand": "CO", "count": 1, "distances_Å": {"Ir–C": 1.831}, "bond_order": 1.18, "relaxed_force_constant_N_per_m": 453, "ligand's_intrinsic_charge_e": -0.16}, {"ligand": "CNMe", "count": 1, "distances_Å": {"Ir–C": 1.863}, "bond_order": 1.06, "relaxed_force_constant_N_per_m": 383, "ligand's_intrinsic_charge_e": -0.05}], "angles_degrees": {"C–Ir–C": [87], "C–Ir–Cp": [135, 138]}, "centre's_charge_e": {"intrinsic": 0.62, "Bader": 0.53}, "dipole_moment_D": 3.09, "highest_filled_level_eV": -5.46, "orbital_gap_eV": 5.05, "zero_point_energy_kJ_per_mol": 370.4, "entropy_at_298_K_J_per_mol_K": 461, "strongest_harmonic_infrared_bands_[cm⁻¹,km/mol]": [[819, 63], [1445, 67], [2070, 1100], [2164, 1234], [3046, 76]], "atoms_Å": "Ir 0.000 0.000 0.000; C -0.918 0.049 2.090; C 0.485 0.293 2.169; C 0.775 1.530 1.515; C -0.435 2.011 0.968; C -1.478 1.093 1.315; H -1.446 -0.788 2.515; H 1.201 -0.328 2.683; H 1.743 1.996 1.434; H -0.556 2.915 0.394; H -2.518 1.195 1.049; C -0.695 -0.098 -1.691; O -1.132 -0.164 -2.753; C 1.193 -1.334 -0.517; N 1.912 -2.225 -0.813; C 3.148 -2.617 -1.390; H 2.961 -3.180 -2.305; H 3.767 -1.748 -1.626; H 3.688 -3.266 -0.700"}}, {"species": "IrCp(CO)", "name": "carbonyl(cyclopentadienyl)iridium", "formula": "C6H5IrO", "spin": "triplet", "⟨S²⟩_in_ωB97M-V": 2.006, "spins_tried": ["singlet", "triplet"], "electronic_energies_of_other_low_spins_over_this_one_kJ_per_mol": {"broken-symmetry singlet (a mixture of spins, with ⟨S²⟩ = 0.63 in ωB97M-V)": {"ωB97M-V": 8.4, "PBE0-D3(BJ)": 7.5, "r²SCAN-D4": 9.2, "ωB97M(2)": 5.5}}, "starts_relaxed": {"by the learned potential": 82, "by DFT, until clearly higher": 2}, "in_PBE0-D3(BJ)": {"bonds_to_the_centre": [{"ligand": "Cp", "count": 1, "binds": "by 5 of its 5 possible donor atoms", "distances_Å": {"Ir–C": [2.229, 2.241, 2.242, 2.26, 2.26]}, "sum_of_those_bonds'_orders": 1.54, "ligand's_intrinsic_charge_e": -0.31}, {"ligand": "CO", "count": 1, "distances_Å": {"Ir–C": 1.846}, "bond_order": 1.23, "relaxed_force_constant_N_per_m": 412, "ligand's_intrinsic_charge_e": -0.17}], "angles_degrees": {"C–Ir–Cp": [141]}, "centre's_charge_e": {"intrinsic": 0.48, "Bader": 0.36}, "centre's_intrinsic_spin_population": 1.3, "dipole_moment_D": 3.27, "highest_filled_level_eV": -5.59, "orbital_gap_eV": 2.76, "zero_point_energy_kJ_per_mol": 241.9, "entropy_at_298_K_J_per_mol_K": 377, "strongest_harmonic_infrared_bands_[cm⁻¹,km/mol]": [[531, 17], [543, 12], [825, 65], [1023, 26], [2082, 1202]], "atoms_Å": "Ir 0.000 0.000 0.000; C 2.228 -0.115 0.357; C 1.585 -1.145 1.095; C 0.714 -0.533 2.043; C 0.826 0.880 1.889; C 1.759 1.138 0.847; H 2.937 -0.258 -0.443; H 1.730 -2.204 0.956; H 0.101 -1.047 2.766; H 0.293 1.625 2.457; H 2.049 2.111 0.486; C -0.408 0.523 -1.723; O -0.599 0.874 -2.799"}}, {"species": "CNMe", "name": "methyl isocyanide", "formula": "C2H3N", "smiles": "[C-]#[N+]C", "spin": "singlet"}], "notes_on_the_results": {"doubts": ["In ωB97M-V the broken-symmetry singlet (a mixture of spins, with ⟨S²⟩ = 0.63 in ωB97M-V) of IrCp(CO) is only 8 kJ/mol higher, which is too little to be sure of its spin."]}, "run_times": ["search over shapes, conformers and spins, with the learned potential OrbMol-v2, 3 runs (6 to 19 atoms): 15 to 153 s each on 4 vCPUs (AMD EPYC).", "PBE0-D3(BJ) relaxations and vibrations, in the DFT code, 2 runs (13 to 19 atoms): 577 to 584 s each on 8 vCPUs (AMD EPYC).", "single points in four functionals, with PBE0's charges and bond orders, in the DFT code, 3 runs (13 to 19 atoms): 211 to 322 s each on 8 vCPUs (AMD EPYC).", "PBE0-D3(BJ) relaxations and vibrations, in the DFT code (6 atoms): 20 s on 4 vCPUs (AMD EPYC).", "single points in four functionals, with PBE0's charges and bond orders, in the DFT code (6 atoms): 32 s on 4 vCPUs (AMD EPYC).", "PBE0 single points without and with spin–orbit coupling, in the DFT code (19 atoms): 16 s on 8 vCPUs (AMD EPYC).", "CCSD(T) in a triple-zeta basis, and MP2 in a quadruple-zeta one, in the DFT code (19 atoms): 26 s on one H200.", "PBE0 single points without and with spin–orbit coupling, in the DFT code, 2 runs (6 to 13 atoms): 3 to 84 s each on 4 vCPUs (AMD EPYC).", "CCSD(T) in a triple-zeta basis, and MP2 in a quadruple-zeta one, in the DFT code, in which at least one calculation stopped for want of memory (13 atoms): 195 s on 16 vCPUs (AMD EPYC).", "CCSD(T) in a triple-zeta basis, and MP2 in a quadruple-zeta one, in the DFT code (13 atoms): 778 s on 32 vCPUs (AMD EPYC).", "CCSD(T) in a triple-zeta basis, and MP2 in a quadruple-zeta one, in the DFT code (6 atoms): 10 s on 4 vCPUs (AMD EPYC).", "PBE0-D3(BJ) single points of the two unrelaxed fragments, in the DFT code (13 atoms): 12 s on 8 vCPUs (AMD EPYC)."]}